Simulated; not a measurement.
{"formula": "Zn2VO4", "space_group": "C2/m", "property": "phonon spectrum", "method": {"name": "harmonic phonons by finite displacements in r²SCAN+U", "program": "The DFT code for the forces and phonopy 4.13 for the dynamical matrices, with our own scripts for the force constants, their interpolation and the sums", "known_error": "In our tests of r²SCAN on magnetic insulators, mostly with a U, the highest optical frequency at Γ, without any longitudinal shift, was typically 1% from the measured one and at worst 35% (17 crystals), and the entropy, which lacks the spins' part, up to 22% too low (4). Those tests had phonopy's usual interpolation, and not this one, which hasn't been tested against measurement. It's least sure for the softest sound waves, which it can make too stiff or too soft, and so for the displacements, above all in layers, chains or molecules."}, "notes": ["The force constants are from frozen waves at 14 distinct wavevectors, on a superlattice that is at least 10 Å across.", "The LO–TO splitting is from Born charges and ε∞ found by perturbation theory with PBEsol+U, on the crystal as relaxed in PBEsol+U, with a U of 2.4 eV on V, so the longitudinal modes and the highest frequency are less sure than the rest.", "The optical frequencies at Γ are without the shift of the longitudinal modes.", "The sums over the modes are given whether or not the crystal survives to each temperature, and leave out anharmonicity, thermal expansion and the spins' part.", "An instability between the calculated wavevectors could be missed, as could a weak one to a uniform strain.", "The Debye temperature is that of a Debye spectrum with the same mean frequency, and can lie far from the usual one, which rests on the sound waves.", "Wavevectors q are in the reciprocal axes of the conventional cell.", "The remaining notes are on the crystal's structure and ground state.", "r²SCAN+U can choose the wrong magnetic order, or give one to a crystal that really has none.", "A U can give moments to a compound with one d electron that really has none, as it does the metal SrVO₃, and VO₂, whose ions really pair."], "caution": "The crystal's structure or ground state is in some doubt; see the notes after the results.", "structure": {"cell": {"a": 10.351, "b": 3.064, "c": 5.082, "beta": 114.78}, "sites": [["Zn", "4i", 0.3168, 0, 0.3391], ["V", "2a", 0, 0, 0], ["O", "4i", 0.1265, 0, 0.3917], ["O", "4i", 0.3902, 0, 0.0557]], "relaxed_in": "r²SCAN+U (U = 1 eV on V)", "starting_structure": "a calculated one from the Alexandria database"}, "values": {"has_imaginary_modes": false, "highest_frequency_cm-1": 748, "optical_frequencies_at_gamma_cm-1": [57, 90, 119, 126, 203, 256, 286, 292, 337, 389, 412, 434, 466, 483, 493, 597, 623, 727], "highest_longitudinal_frequency_at_gamma_cm-1": 748, "frequencies_at_zone_boundary_cm-1": {"q = (1, 0, 0)": [45, 50, 59, 85, 131, 131, 173, 221, 249, 313, 329, 389, 390, 442, 450, 459, 499, 541, 573, 729, 738], "q = (1/2, 1/2, 1/2)": [55, 98, 135, 158, 166, 173, 221, 242, 286, 292, 332, 343, 395, 412, 422, 507, 528, 566, 610, 638, 662], "q = (0, 0, 1/2)": [55, 84, 93, 112, 119, 133, 186, 226, 236, 291, 332, 389, 405, 417, 423, 451, 480, 588, 650, 715, 733], "q = (1, 0, 1/2)": [58, 71, 92, 99, 127, 154, 158, 242, 244, 276, 337, 340, 398, 406, 429, 454, 486, 552, 654, 673, 732], "q = (1/2, 1/2, 0)": [83, 85, 148, 183, 191, 195, 231, 245, 288, 291, 329, 335, 396, 423, 460, 498, 553, 583, 594, 631, 648]}, "dispersion_cm-1": {"(ζ, 0, 0)": {"ζ = 0": [0, 0, 0, 90, 119, 126, 203, 206, 286, 292, 327, 360, 412, 434, 456, 466, 493, 500, 597, 722, 727], "ζ = 1/4*": [12, 22, 41, 89, 121, 127, 194, 213, 284, 291, 329, 360, 409, 435, 458, 465, 494, 503, 594, 725, 729], "ζ = 1/2": [26, 39, 65, 86, 128, 129, 183, 210, 273, 305, 323, 370, 403, 437, 458, 463, 496, 514, 588, 728, 736], "ζ = 3/4*": [38, 47, 66, 85, 129, 131, 180, 208, 260, 316, 321, 383, 395, 440, 454, 460, 498, 530, 579, 729, 739], "ζ = 1": [45, 50, 59, 85, 131, 131, 173, 221, 249, 313, 329, 389, 390, 442, 450, 459, 499, 541, 573, 729, 738]}, "(0, ζ, 0)": {"ζ = 0": [0, 0, 0, 57, 111, 119, 126, 203, 256, 292, 337, 389, 412, 434, 466, 483, 493, 597, 623, 631, 727], "ζ = 1/4*": [28, 97, 97, 131, 146, 204, 225, 254, 255, 288, 292, 347, 409, 412, 472, 488, 526, 596, 605, 623, 699], "ζ = 1/2": [56, 106, 152, 172, 184, 200, 237, 243, 288, 292, 329, 339, 397, 419, 462, 495, 564, 572, 598, 627, 650], "ζ = 3/4*": [89, 96, 124, 157, 158, 190, 225, 249, 281, 291, 314, 321, 361, 420, 480, 482, 526, 566, 584, 674, 702], "ζ = 1": [45, 50, 59, 85, 131, 131, 173, 221, 249, 313, 329, 389, 390, 442, 450, 459, 499, 541, 573, 729, 738]}, "(0, 0, ζ)": {"ζ = 0": [0, 0, 0, 90, 119, 126, 184, 203, 278, 286, 292, 338, 402, 412, 434, 466, 493, 597, 617, 727, 735], "ζ = 1/8*": [15, 27, 59, 89, 122, 127, 185, 203, 267, 293, 301, 337, 404, 413, 434, 465, 491, 597, 620, 727, 735], "ζ = 1/4*": [40, 47, 89, 95, 129, 140, 178, 200, 256, 306, 309, 345, 409, 417, 431, 460, 487, 594, 629, 726, 734], "ζ = 3/8*": [54, 72, 91, 96, 132, 149, 177, 206, 247, 298, 325, 370, 410, 421, 423, 454, 482, 590, 642, 720, 733], "ζ = 1/2": [55, 84, 93, 112, 119, 133, 186, 226, 236, 291, 332, 389, 405, 417, 423, 451, 480, 588, 650, 715, 733]}}, "density_of_states": {"bin_width_cm-1": 40, "percent_of_modes": [0, 5, 8, 8, 8, 7, 6, 6, 7, 6, 7, 4, 5, 4, 4, 5, 4, 3, 2]}, "mean_frequency_cm-1": 343, "mean_frequency_by_element_cm-1": {"Zn": 178, "V": 290, "O": 439}, "debye_temperature_of_the_mean_frequency_K": 658, "widest_gap_cm-1": 0, "zero_point_energy_meV_per_atom": 63.8, "vibrational_free_energy_meV_per_atom": {"50 K": 64, "100 K": 62, "200 K": 52, "298 K": 34, "600 K": -56, "1000 K": -231}, "vibrational_entropy_J_per_K_mol_atoms": {"50 K": 1.6, "100 K": 5.4, "200 K": 13.6, "298 K": 20.6, "600 K": 35.7, "1000 K": 47.9}, "isochoric_heat_capacity_J_per_K_mol_atoms": {"50 K": 3.3, "100 K": 8.2, "200 K": 15.5, "298 K": 19.4, "600 K": 23.2, "1000 K": 24.3}, "isochoric_specific_heat_at_298_K_J_per_g_K": 0.552, "mean_on_site_force_constant_N_per_m": {"Zn": 173, "V": 314, "O": 208}, "rms_displacement_along_one_axis_at_298_K_Å": {"Zn": 0.098, "V": 0.077, "O": 0.087}, "rms_displacement_along_one_axis_at_0_K_Å": {"Zn": 0.045, "V": 0.04, "O": 0.056}, "rms_displacement_by_axis_at_298_K_Å": {"Zn": {"a": 0.106, "b": 0.085, "c": 0.075}, "V": {"a": 0.074, "b": 0.077, "c": 0.074}, "O": {"a": 0.093, "b": 0.079, "c": 0.082}}}, "ground_state": {"method": "r²SCAN+U", "program": "dft", "energy_above_hull_meV_per_atom": 73, "magnetic_order": "ferromagnetic"}, "notes_on_the_results": {"notes": ["For the interpolation, each force constant, apart from the dipoles' part, which is summed by Ewald's method, is shared among its pair's periodic images, with weights that fall as the seventh power of their distance, and the shares are then adjusted to meet Born and Huang's conditions of rotational invariance and zero stress. That leaves the modes at the superlattice's own wavevectors as they were calculated.", "The zone's boundary is listed only where a wave doubles the cell. The softest mode there has 54% of its kinetic energy on Zn, 23% on V and 23% on O.", "The spectrum has no gap wider than 6 cm⁻¹.", "The forces are those of its calculated ferromagnetic order at 0 K.", "The dispersion's lines are in the reciprocal axes of the conventional cell, and run from Γ up to the wave that doubles the primitive cell. A point with * is interpolated, which is least sure for the lowest branches, and can make a real mode imaginary, or an imaginary one real. At ζ = 0 the longitudinal modes have their shift for that direction.", "The remaining notes are on the crystal's structure and ground state.", "The crystal's relaxation moved far from the starting structure.", "Another structure of this formula, one from the Materials Project in space group Imma, lies 52 meV per atom below the crystal."]}, "run_times": {"this_property": ["r²SCAN+U single point (7 atoms, 384 k-points, spin-polarised): 23 s on 4 vCPUs (AMD EPYC).", "r²SCAN+U single point, 134 runs (spin-polarised): from 10 s (7 atoms, 384 k-points) to 85 s (28 atoms, 96 k-points) on 16 vCPUs, summing to 95 min.", "PBEsol+U single point, 5 runs (7 atoms, spin-polarised): from 5 s (64 k-points, light settings) to 16 s (512 k-points) on 4 vCPUs (AMD EPYC), summing to 47 s.", "PBEsol+U search for the lowest filling of the orbitals, 2 runs (7 atoms, 36 k-points, spin-polarised, light settings): 3 to 11 s each on 4 vCPUs (AMD EPYC).", "PBEsol+U relaxation, 2 runs (7 atoms, 135 k-points, spin-polarised): 10 s (2 steps) and 33 s (15 steps) on 4 vCPUs (AMD EPYC).", "PBEsol+U single point with band energies, 3 runs (7 atoms, 512 k-points, spin-polarised): from 15 s (bands at 45 k-points) to 22 s (bands at 182 k-points) on 4 vCPUs (AMD EPYC), summing to 54 s.", "PBEsol+U DFPT permittivity and Born charges with their ground state (7 atoms, 288 k-points, further k-points of its own for the field's response, spin-polarised): 19 s on 16 vCPUs (AMD EPYC).", "phonopy, phonon spectrum and thermal properties from given force constants (7 atoms): 4 s on 4 vCPUs (AMD EPYC).", "phonopy, phonon spectrum and thermal properties from given force constants (7 atoms): 23 s on 1 vCPU (Intel Xeon).", "phonopy, phonon density of states from given force constants (7 atoms): 11 s on 1 vCPU (Intel Xeon).", "phonopy, phonon dispersion from given force constants (7 atoms): 1 s on 1 vCPU (Intel Xeon).", "Together these used 26 vCPU-hours."]}}